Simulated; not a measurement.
{"formula": "Rb2Ba(SeO3)2", "space_group": "R-3m", "property": "relaxed structure and formation energy", "method": {"name": "r²SCAN+rVV10", "program": "dft", "known_error": "On layered crystals in our tests, it missed measured formation enthalpies by 0.08 eV per atom and volumes by 1.9% on average. Its competing phases and elements may have used any of our builds. Put on one zero, their energies agreed within 0.13 meV per atom in nine of ten, but about one magnetic run in fifty ended in another state."}, "notes": ["A learned potential took the relaxation's first steps, and DFT finished it. No distortion of lower symmetry was looked for, except any that an order of spins or orbitals brings, so the crystal may be unstable against one.", "The hull is built from a list of measured and predicted phases of these elements, in the same method. Most of those were relaxed by a learned potential and then loosely by DFT, which in a few left the potential's cell as it was.", "The formation energy is relative to bcc Rb, bcc Ba, trigonal Se and O₂ molecules.", "Our list of phases has no other structure of this formula, so none was compared.", "The gap in r²SCAN+rVV10 is typically 20 to 30% too narrow, by our tests."], "structure": {"cell": {"a": 6.393, "c": 24.996}, "sites": [["Rb", "6c", 0, 0, 0.2816], ["Ba", "3a", 0, 0, 0], ["Se", "6c", 0, 0, 0.4201], ["O", "18h", 0.1374, 0.8626, 0.61]], "relaxed_in": "r²SCAN+rVV10", "before_relaxation": {"source": "a calculated one from the Alexandria database", "space_group": "R-3m", "cell": {"a": 6.532, "c": 25.191}, "sites": [["Rb", "6c", 0, 0, 0.2797], ["Ba", "3a", 0, 0, 0], ["Se", "6c", 0, 0, 0.4201], ["O", "18h", 0.1374, 0.8626, 0.6097]]}}, "values": {"formation_energy_eV_per_atom": -1.756, "energy_above_hull_meV_per_atom": 94, "cohesive_energy_eV_per_atom": 4.15, "band_gap_eV": 4.37, "gap_is_direct": false, "least_direct_gap_eV": 4.45, "density_g_per_cm3": 3.17, "volume_Å3_per_atom": 26.81, "magnetic_order": "none", "dimensions_of_bonding": 2, "is_polar": false, "nearest_neighbours_Å": {"Se–O": 1.7, "Ba–O": 2.59, "Rb–O": 3.11}, "neighbours": {"Rb": "9 O (3 at 3.11 and 6 at 3.22 Å)", "Ba": "6 O at 2.59 Å [BaO₆ octahedron]", "Se": "3 O at 1.70 Å [SeO₃ trigonal pyramid]", "O": "1 Se at 1.70 Å, 1 Ba at 2.59 Å and 3 Rb (1 at 3.11 and 2 at 3.22 Å)"}, "shortest_distances_of_other_pairs_Å": {"Rb–Se": 3.46, "Rb–Ba": 3.91}, "lowest_mixture_of_other_formulas": [{"formula": "Rb2SeO3", "space_group": "P-3m1", "share_of_atoms": 0.545, "formation_energy_eV_per_atom": -1.624, "structure_is_by_analogy": true}, {"formula": "BaSeO3", "space_group": "P2_1/m", "share_of_atoms": 0.455, "formation_energy_eV_per_atom": -2.12, "structure_is_from": "the Materials Project"}], "energy_above_that_mixture_meV_per_atom": 94}, "notes_on_the_results": {"notes": ["Through its 6 O, Ba shares corners with 6 Se. Through its 3 O, Se shares corners with 3 Ba. That count leaves out Rb.", "The strongest bonds, judged by their lengths, form layers, and the shortest contact between those is Se–Se at 4.00 Å.", "No moments survive from a start with parallel spins.", "The band gap is indirect, from Γ to the zone-boundary point k = (0.5, 0, 0.5). The least direct gap lies at Γ. Here k is in the reciprocal axes of the conventional cell."]}, "run_times": {"relaxation_and_ground_state": ["The learned potential PET-MAD, first guess at the structure, which DFT may not use (11 atoms): 10 s on 4 vCPUs (Intel Xeon).", "r²SCAN+rVV10 single point (11 atoms, 36 k-points, spin-polarised): 13 s on 4 vCPUs (Intel Xeon).", "r²SCAN+rVV10 relaxation (11 atoms, 36 k-points, 8 steps): 21 s on 4 vCPUs (Intel Xeon).", "r²SCAN+rVV10 relaxation (11 atoms, 196 k-points, 2 steps): 12 s on 16 vCPUs (Intel Xeon).", "r²SCAN+rVV10 single point with band energies, 2 runs (11 atoms, 36 k-points): 12 s (bands at 35 k-points) and 15 s (bands at 40 k-points) on 4 vCPUs (Intel Xeon).", "Together these used 7.9 vCPU-minutes."]}}